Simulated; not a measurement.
{"formula": "Ba4Ag3Ge20", "space_group": "Pm-3n", "property": "sound speeds, the Debye temperature, and rough estimates of the thermal conductivity", "method": {"name": "Christoffel's equation for sound, starting from the crystal as relaxed in PBE", "program": "dft", "run_in": "PBE", "by_quantity": ["Debye temperature, longitudinal speed of sound, transverse speed of sound: PBE, from the elastic constants"], "in_general": "The elastic constants, from strained cells in the ground state's own method, give the speeds and the Debye temperature. Cahill's model gives the conductivity of a glass, and Slack's formula a rough one for the crystal, with no scattering calculated and the anharmonicity guessed from Poisson's ratio. In our test on 51 measured crystals, with r²SCAN's elastic constants, Slack's was typically off by a factor of 2.6, either way. The ground state's own program gives the stresses. Our own scripts fit the elastic constants to them, and apply the published formulas."}, "caution": "Some of these results are doubtful; see the notes after them.", "values": {"longitudinal_sound_speed_of_a_polycrystal_in_km/s": 3.7, "shear_sound_speed_of_a_polycrystal_in_km/s": 1.88, "Debye_mean_of_the_sound_speeds_in_km/s": 2.1, "highest_sound_speed_in_any_direction_in_km/s": 3.81, "lowest_sound_speed_in_any_direction_in_km/s": 1.67, "acoustic_impedance_of_a_polycrystal_in_MRayl": 21.5, "Debye_temperature_from_the_elastic_constants_in_K": 215, "least_lattice_thermal_conductivity_at_300_K_by_Cahill's_model_in_W/(m_K)": 0.47, "lattice_thermal_conductivity_at_300_K_by_Slack's_formula_in_W/(m_K)": null}, "structure": {"cell": {"a": 11}, "sites": [["Ba", "2a", 0, 0, 0], ["Ba", "6c", 0.25, 0, 0.5], ["Ag", "6d", 0.25, 0.5, 0], ["Ge", "16i", 0.1829, 0.1829, 0.1829], ["Ge", "24k", 0, 0.1152, 0.3077]], "relaxed_in": "PBE", "starting_structure": "a calculated one from the Materials Project"}, "notes_on_the_results": {"notes": ["Sound, from the elastic constants by the DFT code's PBE: in a polycrystal 3.70 km/s lengthwise and 1.88 in shear, from a bulk modulus of 52.3 GPa, a shear modulus of 20.4 GPa and a density of 5.80 g/cm³. Its acoustic impedance is 21.5 MRayl.", "The three waves' speeds in km/s are 3.57, 2.03 and 2.03 along a. Over all directions they range from 1.67 to 3.81.", "Debye temperature: 215 K, from a mean speed of 2.10 km/s, which is over the single crystal's directions and weights the slowest waves most.", "Cahill's model gives 0.47 W/(m K) at 300 K for the conductivity that its lattice would have as a glass, which is roughly the least that it could have.", "In PBE it is a metal, whose electrons carry and scatter heat, so Slack's estimate is left out.", "A strain moves atoms by up to 0.13 Å, so a constant may depend on the strain's size."]}, "run_times": {"this_calculation": ["PBE relaxation in a fixed cell for the elastic constants, 7 runs (54 atoms, 6×6×6 k-mesh): from 89 s (2 steps) to 44 min (8 steps) on 16 vCPUs, summing to 2.4 h.", "PBE single point for the elastic constants (54 atoms, 6×6×6 k-mesh): 74 s on 16 vCPUs (Intel Xeon).", "Together these used 39 vCPU-hours."]}}